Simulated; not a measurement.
{"formula": "BaMgAuZn2", "space_group": "Imm2", "property": "plasma frequency and Fermi velocity", "method": {"name": "r²SCAN", "program": "The DFT code and BoltzTraP2 26.3.1", "known_error": "In our tests on 28 metals, its plasma frequencies missed the measured ones by 13% in the median and were mostly too high, most of all in the magnets Fe and FeSn, at 1.7 and 2.6 times the measured."}, "notes": ["BoltzTraP2 interpolated the bands from 766 irreducible k-points. The sums over the Fermi surface are at 300 K, without spin–orbit coupling. The plasma frequency is Drude's, unscreened. All electrons are taken to have one mean free path λ, which isn't calculated. Correlations that make electrons heavier are left out."], "structure": {"cell": {"a": 4.319, "b": 4.537, "c": 12.071}, "sites": [["Ba", "2a", 0, 0, 0], ["Mg", "2b", 0, 0.5, 0.2474], ["Au", "2a", 0, 0, 0.6113], ["Zn", "2a", 0, 0, 0.3791], ["Zn", "2b", 0, 0.5, 0.7505]], "relaxed_in": "r²SCAN", "starting_structure": "a calculated one from the Alexandria database"}, "values": {"plasma_frequency_eV": 4.99, "rms_fermi_velocity_1e5_m_per_s": 6.13, "resistivity_times_mean_free_path_1e-16_ohm_m2": 13.3, "lowest_plasma_frequency_eV": 4.61, "highest_plasma_frequency_eV": 5.28, "resistivity_times_mean_free_path_along_best_axis_1e-16_ohm_m2": 11.9, "resistivity_times_mean_free_path_along_worst_axis_1e-16_ohm_m2": 16.4}, "ground_state": {"method": "r²SCAN", "program": "dft", "energy_above_hull_meV_per_atom": 75, "magnetic_order": "none"}, "notes_on_the_results": {"notes": ["The plasma frequency is 5.28 eV along a, 5.06 along b and 4.61 along c, with a root mean square of 4.99. On their own k-mesh, these sums have 0.60 states per eV and atom at the Fermi level.", "The resistivity times λ is 11.9 × 10⁻¹⁶ Ω m² along a, 12.3 along b and 16.4 along c, with a harmonic mean of 13.3."]}, "run_times": {"this_property": ["r²SCAN single point with band energies, 4 runs (5 atoms, 392 k-points): from 23 s (bands at 112 k-points) to 40 s (bands at 320 k-points) on 4 vCPUs (AMD EPYC), summing to 2.4 min.", "r²SCAN single point with band energies (5 atoms, 392 k-points, bands at 766 k-points): 20 s on 16 vCPUs (AMD EPYC).", "BoltzTraP2, band interpolation and Boltzmann transport, 3 runs (5 atoms, 5 bands): from 10 s (306 irreducible k-points) to 13 s (766 irreducible k-points) on 4 vCPUs (AMD EPYC), summing to 34 s.", "Together these used 17 vCPU-minutes."]}}